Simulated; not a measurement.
{"formula": "Pd5Cu7", "space_group": "C2/m", "property": "relaxed structure and formation energy", "method": {"name": "r²SCAN", "program": "dft", "known_error": "On alloys and other crystals with few anions or none in our tests, it missed measured formation enthalpies by 0.05 eV per atom and volumes by 1.5% on average. Its competing phases and elements may have used any of our builds. Put on one zero, their energies agreed within 0.13 meV per atom in nine of ten, but about one magnetic run in fifty ended in another state."}, "notes": ["A learned potential took the relaxation's first steps, and DFT finished it. No distortion of lower symmetry was looked for, except any that an order of spins or orbitals brings, so the crystal may be unstable against one.", "The hull is built from a list of measured and predicted phases of these elements, in the same method. Most of those were relaxed by a learned potential and then loosely by DFT, which in a few left the potential's cell as it was.", "In our tests the cohesive energies of 22 transition metals missed by 0.4 eV per atom on average, and a compound carries its elements' errors in proportion.", "The states at the Fermi level are averaged over about 0.1 eV.", "A label such as Pd1 counts that element's sites, in the structure's order.", "The formation energy is relative to fcc Pd (ferromagnetic in r²SCAN, unlike the real metal; the moments lower that metal by about 10 meV per Pd atom) and fcc Cu."], "values": {"formation_energy_eV_per_atom": -0.087, "energy_above_hull_meV_per_atom": 33, "cohesive_energy_eV_per_atom": 4.07, "band_gap_eV": 0.0, "states_at_fermi_level_per_eV_per_atom": 0.32, "unenhanced_sommerfeld_coefficient_mJ_per_K2_per_mol_of_atoms": 0.74, "density_g_per_cm3": 10.37, "volume_Å3_per_atom": 13.04, "magnetic_order": "none", "dimensions_of_bonding": 3, "is_polar": false, "nearest_neighbours_Å": {"Pd–Cu": 2.56, "Cu–Cu": 2.57}, "neighbours": {"Pd1": "10 Cu (4 at 2.60, 4 at 2.62 and 2 at 2.65 Å) and 2 Pd at 2.71 Å [cuboctahedron]", "Pd2": "6 Cu at 2.56 to 2.75 Å and 6 Pd (4 at 2.71 and 2 at 2.74 Å) [cuboctahedron]", "Pd3": "8 Cu at 2.58 to 2.69 Å and 4 Pd (2 at 2.71 and 2 at 2.74 Å) [anticuboctahedron]", "Cu1": "6 Pd (4 at 2.57 and 2 at 2.69 Å) and 6 Cu (4 at 2.67 and 2 at 2.71 Å) [cuboctahedron]", "Cu2": "4 Pd (1 at 2.56, 2 at 2.62 and 1 at 2.65 Å) and 8 Cu at 2.57 to 2.71 Å [anticuboctahedron]", "Cu3": "7 Cu at 2.57 to 2.73 Å and 5 Pd (1 at 2.58, 2 at 2.60 and 2 at 2.62 Å) [cuboctahedron]", "Cu4": "5 Cu (2 at 2.58, 2 at 2.71 and 1 at 2.73 Å) and 7 Pd at 2.60 to 2.75 Å [anticuboctahedron]"}, "lowest_mixture_of_other_formulas": [{"formula": "Pd3Cu4", "space_group": "R-3", "share_of_atoms": 0.933, "formation_energy_eV_per_atom": -0.121, "structure_is_from": "Alexandria"}, {"formula": "PdCu3", "space_group": "P4/mmm", "share_of_atoms": 0.067, "formation_energy_eV_per_atom": -0.102, "structure_is_from": "the Materials Project"}], "energy_above_that_mixture_meV_per_atom": 33}, "structure": {"cell": {"a": 13.414, "b": 2.71, "c": 9.781, "beta": 118.34}, "sites": [["Pd", "2a", 0, 0, 0], ["Pd", "4i", 0.16, 0, 0.4923], ["Pd", "4i", 0.298, 0, 0.2416], ["Cu", "2d", 0, 0.5, 0.5], ["Cu", "4i", 0.033, 0, 0.7532], ["Cu", "4i", 0.3343, 0, 0.0051], ["Cu", "4i", 0.3688, 0, 0.7519]], "relaxed_in": "r²SCAN", "before_relaxation": {"source": "a calculated one from the Alexandria database", "space_group": "C2/m", "cell": {"a": 13.638, "b": 2.729, "c": 9.919, "beta": 118.27}, "sites": [["Pd", "2a", 0, 0, 0], ["Pd", "4i", 0.1604, 0, 0.4931], ["Pd", "4i", 0.2992, 0, 0.2421], ["Cu", "2d", 0, 0.5, 0.5], ["Cu", "4i", 0.032, 0, 0.7527], ["Cu", "4i", 0.3342, 0, 0.0046], ["Cu", "4i", 0.3675, 0, 0.7514]]}}, "notes_on_the_results": {"notes": ["Another structure of this formula, one from Alexandria in space group C2/m too but with its atoms arranged differently, lies 12 meV per atom below the crystal. That structure has a formation energy of −0.099 eV per atom and 13.0 Å³ per atom, and is listed with 12 atoms in its primitive cell. On its own mesh of k-points, that structure's gap is zero in r²SCAN.", "No lower state came from starting with parallel spins."]}, "run_times": {"relaxation_and_ground_state": ["The learned potential PET-MAD, first guess at the structure, which DFT may not use (12 atoms): 15 s on 4 vCPUs (AMD EPYC).", "r²SCAN single point, 2 runs (12 atoms): 21 s (60 k-points, spin-polarised) and 30 s (216 k-points, light settings) on 4 vCPUs (Intel Xeon).", "r²SCAN single point, 3 runs (12 atoms): from 5 s to 8 s (both of those: 216 k-points, spin-polarised, light settings) on 16 vCPUs (AMD EPYC), summing to 21 s.", "r²SCAN relaxation (12 atoms, 240 k-points, 7 steps): 20 s on 16 vCPUs (Intel Xeon).", "r²SCAN single point with band energies (12 atoms, 300 k-points, bands at 424 k-points): 53 s on 16 vCPUs (Intel Xeon).", "Together these used 29 vCPU-minutes."]}}